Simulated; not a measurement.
{"material": "amorphous SiO₂/largely crystalline HfO₂ with an oxide layer of 75% Nb and 25% Sr", "family": "dipole layers between amorphous silica and largely crystalline hafnia", "design": {"dopant": "Sr", "codopant": "Nb", "share": 75}, "added_cations_1e14_per_cm2": {"Nb": 5.44, "Sr": 1.81}, "method": "Learned potentials made this structure. NEP89 quenched the two films, and PET-MAD relaxed them, and then, with every mass set to 25 u, melted the middle of the stack at 5000 K, held it at 3200 K for 4.5 ps, cooled it to 1400 K in 9 ps and then to 100 K, and relaxed it. r²SCAN at 500 eV (PAW, Γ point, dipole correction) then relaxed it for up to 12 steps, towards 0.12 eV/Å. Atoms tagged 0 stayed where the potentials put them, and those tagged 2 moved as one body. The undoped stacks' and crystalline oxides' values were calculated beforehand in the DFT code, with the same PAW files. A threshold shift is the vacuum step of a blank, which is the same stack with a layer of HfO₂, less this stack's.", "check_against_measurements": "This method missed its check: for six elements, differences between mean shifts were 0.32 V off, where 0.25 was allowed and predicting no change gives 0.44. That supports a large change's direction, and not its size. The other quantities are unchecked. No measured shift was compared for Nb. Measured with Sr alone, in other stacks: the most negative of five caps of unknown dose (Kirsch et al., Applied Physics Letters, 2008), whose shifts were 0.25 to 0.6 V in size (Sivasubramani et al., VLSI Symposium 2007).", "limits": "There is no silicon channel, gate metal or fixed charge, and the layer was put at the interface by hand. The potentials have no explicit long-range electrostatics. PET-MAD's energies favour large dipoles more than r²SCAN's do, so it probably exaggerates differences between layers. The slab's free faces can set its gap. The melt's height is fixed by an assumed volume for each oxide, which the added thickness mostly repeats.", "note": "This is one small glass. Its step scatters from glass to glass by 0.6 to 1.2 V, depending on the layer, so only the mean of many is a prediction. A state's shares are as the DFT code divides it among the atoms, and another division would give other shares.", "zero_of_the_shifts": "The blank only adds HfO₂ to HfO₂, which should shift nothing, yet its vacuum step lies 0.26 ± 0.05 V from that of the stack with no layer, for an unknown cause. So the zero of these shifts is unsure by about that much, and those from the blank were mostly more negative than the measured ones.", "threshold_shift_of_all_cells_V": {"mean": -0.516, "standard_error": 0.071, "cells": 128, "mean_from_the_stack_with_no_layer": -0.252}, "r2SCAN": {"vacuum_step_hafnia_less_silica_eV": -2.654, "slab_gap_eV": 2.175, "highest_filled_state_shares": {"Si": 0.04, "O": 0.95, "Hf": 0.0, "Nb": 0.0, "Sr": 0.02}, "lowest_empty_state_shares": {"Si": 0.0, "O": 0.31, "Hf": 0.03, "Nb": 0.66, "Sr": 0.0}, "threshold_shift_V": 0.737, "largest_force_left_eV_per_angstrom": 0.101, "dopants": {"Nb": {"effective_coordination_number": 5.2, "oxygen_bond_angstrom": 1.949, "share_of_its_oxygens_on_Si": 0.32, "share_of_its_oxygens_on_Hf": 0.44}, "Sr": {"effective_coordination_number": 4.32, "oxygen_bond_angstrom": 2.548, "share_of_its_oxygens_on_Si": 0.56, "share_of_its_oxygens_on_Hf": 0.33}}, "Si_O_Si_bridges": 42, "oxygens_on_one_Si": 13, "O_O_bonds": 0}, "structure_from_the_learned_potentials": {"cell_angstrom": [10.5, 10.5, 30.0], "elements": "Si Si O O Si O Si O O O O O Si O O O Si O O O O Si O O Si O O O O O Si O O O O O O Si O O Si O O O Si O O O O O O Si O Si O O O Si O Si Si O Si Si Si Si Si O Si O Si O O O O Hf O Hf O O Hf O O Hf Hf Hf O Hf Hf O Hf O O O O O O O O Hf Hf O O O Hf Hf O Hf O O O O O Hf O O Hf Hf O O O Hf O O O O O Hf O O O Hf Hf O O O O Hf Hf Hf O O O O Nb O O O Nb O O O O O O Nb Sr O O O Nb O Nb O Sr O O O Nb", "tags": "1110110010101001010011110011100110001110111001110010000001111010000001102221222211111211211112222121222122122211211222111121112111222122112121211111111111111111111111111", "positions_angstrom": [[10.357, 9.422, 10.154], [8.824, 2.49, 13.921], [9.543, 7.948, 10.034], [8.092, 8.083, 7.952], [0.039, 1.942, 8.973], [2.286, 7.605, 17.471], [3.524, 4.917, 7.977], [3.116, 3.634, 7.033], [2.913, 10.375, 10.996], [4.098, 6.416, 5.485], [3.897, 3.284, 11.46], [0.769, 2.7, 6.056], [1.929, 10.035, 12.238], [2.774, 8.664, 6.455], [2.64, 6.227, 7.618], [7.746, 1.716, 9.876], [5.498, 5.743, 6.118], [10.206, 2.23, 10.574], [1.29, 6.825, 5.53], [4.812, 10.078, 6.049], [5.84, 7.344, 15.049], [3.052, 4.603, 11.063], [7.757, 3.702, 14.055], [3.703, 8.076, 10.138], [6.309, 0.128, 6.244], [5.06, 5.32, 7.624], [3.722, 5.944, 11.634], [0.307, 6.391, 15.688], [3.122, 4.626, 9.478], [6.863, 2.955, 7.687], [2.055, 2.389, 7.012], [5.285, 1.94, 9.685], [2.76, 9.214, 13.384], [10.346, 6.828, 7.871], [1.585, 2.335, 8.57], [8.13, 5.674, 8.965], [0.634, 9.276, 11.708], [6.201, 3.319, 13.787], [6.126, 2.7, 12.297], [6.619, 6.899, 6.061], [8.872, 1.303, 10.97], [10.273, 0.334, 8.929], [5.943, 6.808, 10.252], [3.594, 10.123, 8.484], [2.75, 7.057, 6.224], [7.858, 5.78, 11.686], [6.167, 4.269, 10.217], [8.612, 1.73, 12.512], [6.418, 1.572, 5.484], [9.166, 7.465, 5.63], [5.693, 2.156, 14.784], [3.431, 10.082, 6.878], [10.021, 4.987, 6.119], [7.791, 7.989, 6.344], [2.642, 0.963, 6.514], [6.151, 4.342, 5.51], [6.517, 0.387, 7.828], [2.813, 9.162, 17.341], [1.318, 8.995, 9.361], [2.837, 9.377, 9.7], [5.403, 3.022, 10.892], [9.66, 3.036, 8.039], [7.096, 5.609, 10.311], [9.029, 7.041, 8.791], [10.364, 6.546, 6.26], [6.956, 3.012, 6.054], [6.589, 1.735, 8.714], [8.534, 3.008, 5.657], [9.867, 3.431, 6.465], [9.372, 9.44, 18.661], [4.627, 7.198, 11.101], [7.341, 9.453, 5.791], [5.972, 7.378, 24.51], [8.364, 9.127, 22.502], [3.164, 0.377, 24.457], [5.252, 3.836, 18.967], [5.643, 2.128, 22.699], [9.781, 0.374, 22.988], [5.971, 0.378, 24.51], [3.114, 9.129, 22.5], [2.642, 5.693, 20.486], [5.411, 4.706, 14.165], [4.16, 3.72, 20.829], [0.209, 0.334, 18.926], [8.186, 1.895, 20.442], [7.115, 9.127, 24.087], [1.754, 7.44, 20.309], [5.526, 0.352, 19.092], [4.53, 7.378, 22.983], [9.244, 3.797, 20.667], [2.815, 9.077, 20.496], [5.604, 4.196, 16.992], [1.534, 3.991, 20.365], [5.643, 5.627, 22.698], [3.114, 2.129, 22.501], [0.722, 0.374, 24.513], [3.114, 5.631, 22.501], [3.31, 4.676, 16.269], [8.412, 3.878, 24.462], [8.464, 5.873, 20.352], [1.867, 5.625, 24.088], [5.971, 3.879, 24.512], [0.392, 9.126, 22.7], [1.676, 0.248, 20.36], [7.116, 5.627, 24.088], [1.867, 2.125, 24.088], [1.379, 2.229, 18.704], [7.116, 2.126, 24.088], [0.722, 3.876, 24.516], [3.162, 3.877, 24.456], [9.542, 7.478, 20.929], [4.27, 7.479, 20.857], [8.364, 2.129, 22.504], [5.598, 7.016, 19.407], [3.64, 9.427, 16.002], [3.164, 7.378, 24.459], [9.779, 7.375, 22.988], [4.53, 3.878, 22.984], [6.489, 8.872, 18.698], [4.225, 0.407, 20.801], [9.195, 4.011, 17.348], [2.814, 2.114, 20.322], [0.392, 5.625, 22.701], [5.534, 9.961, 14.23], [9.439, 1.98, 18.84], [9.547, 0.346, 20.848], [0.391, 2.126, 22.703], [7.128, 7.844, 16.799], [5.443, 6.809, 17.365], [7.06, 7.396, 20.722], [0.723, 7.375, 24.513], [1.868, 9.124, 24.087], [9.779, 3.875, 22.989], [7.022, 0.174, 20.472], [8.413, 7.378, 24.462], [8.413, 0.376, 24.46], [6.536, 2.333, 19.401], [8.252, 9.023, 20.266], [4.531, 0.379, 22.985], [6.811, 0.523, 15.451], [5.642, 9.128, 22.697], [8.205, 6.376, 15.862], [8.364, 5.63, 22.503], [6.586, 5.174, 19.672], [9.497, 5.783, 17.127], [9.047, 10.21, 10.96], [1.502, 0.997, 12.842], [5.854, 0.676, 17.153], [4.352, 8.579, 14.24], [2.586, 3.093, 14.25], [10.311, 3.152, 13.975], [3.979, 5.575, 19.051], [3.379, 6.806, 15.123], [1.109, 4.821, 17.546], [7.759, 9.284, 15.685], [1.391, 2.853, 13.004], [7.712, 7.386, 13.253], [5.068, 7.91, 12.516], [1.614, 4.288, 11.74], [10.104, 5.589, 19.146], [4.98, 5.572, 15.802], [4.058, 2.063, 18.73], [2.006, 6.107, 16.381], [1.556, 10.144, 17.558], [3.695, 2.082, 16.194], [8.533, 1.455, 15.113], [3.806, 9.356, 18.68], [8.247, 6.848, 18.299], [0.072, 3.654, 18.931]]}, "structure_after_r2SCAN": {"cell_angstrom": [10.5, 10.5, 30.0], "elements": "Si Si O O Si O Si O O O O O Si O O O Si O O O O Si O O Si O O O O O Si O O O O O O Si O O Si O O O Si O O O O O O Si O Si O O O Si O Si Si O Si Si Si Si Si O Si O Si O O O O Hf O Hf O O Hf O O Hf Hf Hf O Hf Hf O Hf O O O O O O O O Hf Hf O O O Hf Hf O Hf O O O O O Hf O O Hf Hf O O O Hf O O O O O Hf O O O Hf Hf O O O O Hf Hf Hf O O O O Nb O O O Nb O O O O O O Nb Sr O O O Nb O Nb O Sr O O O Nb", "tags": "1110110010101001010011110011100110001110111001110010000001111010000001102221222211111211211112222121222122122211211222111121112111222122112121211111111111111111111111111", "positions_angstrom": [[10.387, 9.479, 10.129], [8.927, 2.583, 13.84], [9.521, 7.984, 10.055], [8.092, 8.083, 7.952], [0.04, 1.961, 8.978], [2.574, 7.794, 17.343], [3.524, 4.917, 7.977], [3.116, 3.634, 7.033], [2.967, 10.363, 10.944], [4.098, 6.416, 5.485], [3.887, 3.328, 11.483], [0.769, 2.7, 6.056], [2.02, 10.111, 12.227], [2.774, 8.664, 6.455], [2.64, 6.227, 7.618], [7.734, 1.708, 9.882], [5.498, 5.743, 6.118], [10.187, 2.225, 10.577], [1.29, 6.825, 5.53], [4.812, 10.078, 6.049], [6.08, 7.506, 14.862], [3.116, 4.702, 11.066], [7.863, 3.793, 13.86], [3.683, 8.026, 10.042], [6.309, 0.128, 6.244], [5.06, 5.32, 7.624], [3.888, 5.991, 11.619], [0.602, 6.587, 15.612], [3.154, 4.642, 9.485], [6.863, 2.955, 7.687], [2.055, 2.389, 7.012], [5.272, 1.983, 9.656], [2.866, 9.248, 13.323], [10.346, 6.828, 7.871], [1.585, 2.335, 8.57], [8.13, 5.674, 8.965], [0.638, 9.459, 11.706], [6.304, 3.412, 13.658], [6.164, 2.696, 12.216], [6.619, 6.899, 6.061], [8.855, 1.307, 10.976], [10.285, 0.338, 8.964], [6.014, 6.906, 10.133], [3.594, 10.123, 8.484], [2.75, 7.057, 6.224], [7.886, 5.913, 11.623], [6.117, 4.346, 10.229], [8.621, 1.648, 12.542], [6.418, 1.572, 5.484], [9.166, 7.465, 5.63], [5.804, 2.292, 14.705], [3.431, 10.082, 6.878], [10.021, 4.987, 6.119], [7.791, 7.989, 6.344], [2.642, 0.963, 6.514], [6.151, 4.342, 5.51], [6.517, 0.387, 7.828], [3.102, 9.342, 17.183], [1.314, 8.974, 9.368], [2.841, 9.353, 9.673], [5.385, 3.06, 10.862], [9.66, 3.036, 8.039], [7.097, 5.648, 10.287], [9.029, 7.041, 8.791], [10.364, 6.546, 6.26], [6.956, 3.012, 6.054], [6.589, 1.735, 8.714], [8.534, 3.008, 5.657], [9.867, 3.431, 6.465], [9.659, 9.642, 18.469], [4.701, 7.26, 10.999], [7.341, 9.453, 5.791], [6.197, 7.562, 24.329], [8.59, 9.311, 22.322], [3.39, 0.561, 24.276], [5.53, 4.037, 18.755], [5.868, 2.312, 22.518], [10.007, 0.558, 22.807], [6.197, 0.562, 24.329], [3.34, 9.313, 22.319], [2.899, 5.868, 20.29], [5.52, 4.807, 13.979], [4.416, 3.923, 20.655], [0.48, 0.533, 18.747], [8.445, 2.077, 20.257], [7.341, 9.311, 23.906], [2.002, 7.618, 20.137], [5.786, 0.536, 18.959], [4.755, 7.562, 22.802], [9.5, 3.971, 20.496], [3.056, 9.249, 20.318], [5.958, 4.409, 16.81], [1.798, 4.158, 20.215], [5.868, 5.811, 22.517], [3.339, 2.313, 22.32], [0.948, 0.558, 24.332], [3.339, 5.815, 22.32], [3.631, 4.862, 16.199], [8.638, 4.063, 24.281], [8.704, 6.058, 20.176], [2.093, 5.809, 23.907], [6.197, 4.063, 24.331], [0.618, 9.31, 22.519], [1.938, 0.431, 20.176], [7.342, 5.811, 23.907], [2.093, 2.31, 23.907], [1.641, 2.426, 18.509], [7.342, 2.311, 23.907], [0.947, 4.06, 24.335], [3.388, 4.062, 24.275], [9.782, 7.669, 20.754], [4.508, 7.659, 20.687], [8.589, 2.313, 22.323], [5.855, 7.228, 19.226], [3.932, 9.59, 15.847], [3.389, 7.562, 24.278], [10.005, 7.559, 22.807], [4.756, 4.063, 22.803], [6.763, 9.065, 18.546], [4.477, 0.592, 20.642], [9.522, 4.196, 17.214], [3.063, 2.325, 20.142], [0.617, 5.81, 22.52], [5.753, 10.111, 14.018], [9.686, 2.154, 18.657], [9.811, 0.533, 20.668], [0.617, 2.31, 22.522], [7.412, 7.986, 16.582], [5.736, 6.997, 17.198], [7.301, 7.577, 20.56], [0.949, 7.56, 24.332], [2.094, 9.308, 23.906], [10.005, 4.059, 22.808], [7.301, 0.354, 20.303], [8.638, 7.562, 24.282], [8.639, 0.56, 24.28], [6.786, 2.521, 19.25], [8.509, 9.193, 20.047], [4.757, 0.563, 22.804], [6.972, 0.68, 15.329], [5.868, 9.312, 22.516], [8.466, 6.463, 15.785], [8.589, 5.814, 22.322], [6.855, 5.368, 19.475], [9.803, 6.001, 17.011], [8.98, 10.188, 10.945], [1.717, 1.097, 12.836], [6.037, 0.83, 17.023], [4.581, 8.715, 14.077], [2.642, 3.307, 14.28], [10.408, 3.221, 13.786], [4.252, 5.76, 18.875], [3.642, 6.968, 14.963], [1.429, 5.017, 17.46], [7.97, 9.479, 15.52], [1.56, 2.968, 12.958], [8.02, 8.111, 12.275], [5.193, 8.101, 12.311], [1.674, 4.46, 11.745], [10.379, 5.781, 19.015], [5.281, 5.741, 15.606], [4.308, 2.274, 18.566], [2.325, 6.28, 16.261], [1.874, 10.366, 17.386], [3.794, 2.171, 16.095], [8.676, 1.672, 15.133], [4.085, 9.532, 18.527], [8.552, 7.104, 18.172], [0.318, 3.835, 18.748]]}, "run_times": ["melt and quench of 2 cells with the learned potential PET-MAD, 64 runs (169 atoms): 2,205 to 4,944 s each on 4 vCPUs (AMD EPYC, Intel Xeon).", "r²SCAN relaxation, 128 runs (169 atoms): 111 to 1,099 s each on 16 vCPUs (AMD EPYC, Intel Xeon).", "HSE06 single point, 4 runs (169 atoms): 455 to 618 s each on 16 vCPUs (AMD EPYC)."]}